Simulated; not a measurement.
{"property": "binding of a point defect to a dislocation", "host": "Si", "host_structure": "diamond-cubic", "dislocation": "Frank partial of vacancy type", "burgers_vector": "1/3⟨111⟩, 3.14 Å long", "line": "⟨110⟩", "fault_plane": "{111}", "form": "5/7 ring, with every atom fourfold (rings as seen along the line), which in r²SCAN lies 0.07 eV/Å above the lowest form found", "defect": "Cr in place of Si", "series": ["Substitutes for Si, and its vacancy, at the Frank partial of vacancy type in Si, by defect", "Cr in place of Si at the dislocations of Si, by dislocation", "Substitutional Cr at the Frank partial of vacancy type in diamond-cubic elements, by host"], "definition": "The defect's energy in the perfect crystal less that at its best place found at the core, each over the same cell without it, so that a positive value means attraction. The defect is defined by the atoms added and removed, and may take any shape. The main value has the Fermi level at the middle of each method's own gap, and on each side the charge that HSE06 makes stable there, among those found. The cores' own bands keep their filling.", "cell": "A periodic cell of 616 atoms, 15.4 Å long along the line, has two straight dislocations of opposite sign, joined by a ribbon of intrinsic stacking fault. Each lies 16 Å from the nearest other, and the cell was strained to cancel its mean stress, except along the line. One dislocation takes the defect.", "method": "Plane-wave PAW DFT in our DFT code, at 0 K, with no vibrations or spin–orbit coupling. Every run has a cutoff of 330 eV (the middle of its fade, and below the program's default for many elements) and Gaussian smearing of 0.01 eV. r²SCAN relaxed the structures, at its own lattice. The values in HSE06 and a dielectric-dependent r²SCAN hybrid (8.5% exact exchange, which is 1/ε∞ in r²SCAN) are single points on those. Each supercell's energy follows our DFT code's search for lower electronic states, magnetic ones included. The reference is a perfect supercell of 576 atoms with the same length along the line. Forces are under 0.02 eV/Å, at the k-point (¼, ¼, ¼). Charged cells have Kumagai and Oba's correction, with r²SCAN's static permittivity (a mean of 11.7), and the two cells are aligned by the potential at the atoms farthest from the cores. A charge counts only where our own test finds its carriers bound to the defect, and not spread through the cell or along a core. A carrier that only a hybrid's own relaxation would trap is missed.", "search": "At the core the learned potential PET-OMat made 65 relaxations, from unlike sites and from random leaps. At each charge of the main search another learned potential relaxed 45 starts. DFT relaxed 18 structures: the lowest of those and some sites picked for their strain or bonding, and at other charges its own lowest and some with a bond opened. The perfect crystal was searched likewise, with 10 in DFT.", "known_errors": "This kind of calculation missed its small check against measurements. In Si, r²SCAN binds neutral O 44% and neutral B 90% more strongly than measured, and neutral Au 53% more weakly, though measurements average over sites. A weaker check of sites, mostly against images of nitride alloys, passed with 9 of 10: in eight cases in GaN, AlN and diamond (four from one experiment) r²SCAN puts the solute on the observed side of the core, as its size alone would, and in GaN it picks the dislocation that gathers more Al, but not the one that gathers more Mg. Binding energies in other hosts, and the charge levels, are unchecked. In 15 repeats, a cell with 1.8 times the atoms changed r²SCAN's binding by 0.025 eV (3%) on average, and by up to 0.08 eV (20%) for a charged dopant in GaAs. In 5, a longer line changed it by 0.016 eV (1%) on average. In 29 random cases, two searches from different seeds, one twice as wide and neither with exchanges of atoms, gave main values within 0.05 eV in 25. For a vacancy and an interstitial in SiC they differed by 0.6 and 0.7 eV (19 and 66%). In 6 cases the energy at some charge differed by over 0.1 eV, so the other charges and the levels are less sure. On 67 bindings in 14 semiconductors, r²SCAN in VASP differed by 0.024 eV (2%) on average, and at most by 0.18 eV (43%), for Cu in InP. That leaves out five in which VASP ended in another spin state, and those in which it gave no value. In 58 tests of r²SCAN, PBEsol and RPBE on small cells, these settings gave forces within 0.5% of those at 600 eV with the default cores.", "charge": {"at_the_core": 0, "in_the_perfect_crystal": 0}, "binding_energy_eV": {"r²SCAN": 1.69, "HSE06": 1.98, "dielectric-dependent r²SCAN hybrid": 1.83}, "agreement": "All find attraction. They span 0.29 eV, or 16% of their mean size.", "by_charge": {"+2": {"r²SCAN at the core": "leaves holes in a band", "r²SCAN in the perfect crystal": "leaves holes in a band"}, "+1": {"r²SCAN at the core": "8 Si at 2.45–3.02 Å, 3.0 μB, but not stable while the clean core is neutral, so the core itself may hold these carriers", "r²SCAN in the perfect crystal": "not calculated"}, "0": {"r²SCAN at the core": "6 Si at 2.48–2.92 Å, 4.0 μB", "r²SCAN in the perfect crystal": "4 Si at 2.41–2.42 Å, 2.0 μB", "binding_eV": {"r²SCAN": 1.69, "HSE06": 1.98}}, "−1": {"r²SCAN at the core": "6 Si at 2.47–2.75 Å, 5.0 μB", "r²SCAN in the perfect crystal": "4 Si at 2.39–2.42 Å, 3.0 μB", "binding_eV": {"r²SCAN": 1.96, "HSE06": 2.16}}, "−2": {"r²SCAN at the core": "leaves electrons in a band", "r²SCAN in the perfect crystal": "leaves electrons in a band"}}, "charge_levels": {"about": "Transitions between the charges that count, in eV above the perfect crystal's valence edge, so with no shallow, hydrogen-like ones. HSE06 has only the charges that r²SCAN makes stable, or nearly so, in or near its gap, at the core or in the crystal. The core's are given only within the window in which the clean core stays neutral, as judged by the clean array's bands and by opening a bond to trap two carriers.", "r²SCAN": {"crystal's_gap": 0.77, "in_the_perfect_crystal": {"0/−1": 0.77}, "window": [0.15, 0.54], "at_the_core": {"0/−1": 0.5}, "binding_eV_with_the_Fermi_level_at_the_window's_ends": [1.69, 1.73]}, "HSE06": {"crystal's_gap": 1.15, "in_the_perfect_crystal": {"0/−1": 0.88}, "window": [0.17, 0.92], "at_the_core": {"0/−1": 0.7}, "binding_eV_with_the_Fermi_level_at_the_window's_ends": [1.98, 2.16]}}, "by_place": {"about": "r²SCAN's binding at each unlike place that it relaxed, with the charge 0 there and in the perfect crystal.", "columns": ["x from the core's middle (Å)", "y", "the clean site's volume (% over the crystal's)", "nearest atoms", "binding (eV)"], "rows": [[1.2, -0.9, 5.8, "6 Si at 2.48–2.92 Å, with 4 μB, for 2 in the crystal", 1.69], [0.1, 1.2, -5.0, "6 Si at 2.42–2.74 Å, with 4 μB, for 2 in the crystal", 1.4], [0.3, -0.2, -3.4, "6 Si at 2.39–2.71 Å", 1.29], [2.5, 2.5, 9.8, "4 Si at 2.45–2.59 Å", 0.68], [-2.3, 1.2, -10.0, "6 Si at 2.38–2.67 Å, with 4 μB, for 2 in the crystal", 0.48], [-7.3, 10.8, 0.2, "4 Si at 2.39–2.44 Å", 0.02, "between the dislocations"]]}, "structures_in_r²SCAN": {"about": "Of the main states. Atoms are given in Å from the guest, with z along the line, and at the core y normal to {111}. The crystal's nearest neighbours are 2.36 Å apart. A Löwdin charge depends on its basis, and suits only a comparison of the two places.", "clean_core": {"period_ang": 3.85, "in_7.70_ang_of_line": {"rings_of_3_4_5_or_7_atoms": {"5": 4, "7": 6}, "atoms_without_their_four_usual_neighbours": {}}, "shortest_and_longest_bonds_ang": {"Si–Si": [2.26, 2.56]}, "least_and_greatest_bond_angle_deg": [85, 134]}, "at_the_core": {"ang_from_the_core's_middle": 1.5, "side": "away from the extra half-plane (stretched)", "clean_site's_Voronoi_volume_percent_over_the_crystal's": 5.8, "clean_site's_neighbours": {"Si": 4}, "electron's_potential_energy_at_the_clean_site_over_the_far_atoms'_eV": -0.27, "nearest_atoms": "6 Si at 2.48–2.92 Å", "ang_off_its_site": 0.86, "host_atoms_that_moved_over_0.3_bonds": 0, "Lowdin_charge_e": 0.74, "moment_added_to_the_cell_muB": 4.0, "guest's_Hirshfeld_moment_muB": 3.59, "atoms": ["Cr 0.00 0.00 0.00", "Si -1.28 0.91 -1.92", "Si 1.69 1.10 1.46", "Si 0.33 -2.54 -0.23", "Si -1.38 0.63 2.18", "Si -1.86 1.97 0.15", "Si 1.17 1.08 -2.44", "Si 0.64 -0.08 3.23", "Si -2.88 -0.95 -1.97", "Si -3.06 -1.01 1.91", "Si 1.56 -3.35 1.59", "Si 3.84 0.18 1.54", "Si 3.52 0.17 -2.25", "Si -4.16 -0.53 -0.07", "Si 1.49 -3.26 -2.18", "Si 1.51 3.58 1.69", "Si -1.65 -3.90 -0.15"]}, "in_the_perfect_crystal": {"nearest_atoms": "4 Si at 2.41–2.42 Å", "ang_off_its_site": 0.0, "host_atoms_that_moved_over_0.3_bonds": 0, "Lowdin_charge_e": 0.72, "moment_added_to_the_cell_muB": 2.0, "guest's_Hirshfeld_moment_muB": 2.75, "relaxation_volume_from_the_cell's_pressure_ang3": 3.4, "atoms": ["Cr 0.00 0.00 0.00", "Si 1.14 -0.81 1.97", "Si 1.14 -0.81 -1.97", "Si 0.00 2.41 0.00", "Si -2.28 -0.81 0.00", "Si 0.00 0.00 3.86", "Si 0.00 0.00 -3.86", "Si -1.12 3.15 1.93", "Si -3.34 0.00 1.93", "Si -1.12 3.15 -1.93", "Si -3.34 0.00 -1.93", "Si 2.23 3.15 0.00", "Si 3.35 0.00 1.93", "Si -2.23 -3.16 0.00", "Si 3.35 0.00 -1.93", "Si 1.12 -3.16 1.93", "Si 1.12 -3.16 -1.93"]}}, "run_times": ["r²SCAN relaxation of the host alone in the dipole's cell, with a search for lower electronic states, in our DFT code (616 atoms): 462 s on 32 vCPUs (AMD EPYC).", "a search of a defect's sites and shapes, with the learned potential PET-OMat, 2 runs (576 to 616 atoms): 249 to 365 s each on 16 vCPUs (AMD EPYC).", "r²SCAN relaxation of the defect in the dipole's cell, with a search for lower electronic states, in our DFT code, 18 runs (616 atoms): 51 to 156 s each on one H100.", "relaxations with a learned potential, and not DFT, 9 runs (576 to 616 atoms): 4 to 17 s each on one shared H100.", "r²SCAN relaxation of the host after the guest has left, in the dipole's cell, with a search for lower electronic states, in our DFT code, 3 runs (616 atoms): 31 s each on one H100.", "HSE06 single point of the defect in the dipole's cell, with a search for lower electronic states, in our DFT code, 3 runs (616 atoms): 109 to 213 s each on one H100.", "HSE06 single point of the host alone in the dipole's cell, with a search for lower electronic states, in our DFT code (616 atoms): 51 s on one H200.", "r²SCAN relaxation of carriers that the clean core traps, in the dipole's cell, with a search for lower electronic states, in our DFT code, 2 runs (616 atoms): 401 to 707 s each on 32 vCPUs (AMD EPYC).", "dielectric-dependent r²SCAN hybrid single point of the defect in the dipole's cell, with a search for lower electronic states, in our DFT code (616 atoms): 160 s on one H100.", "dielectric-dependent r²SCAN hybrid single point of the host alone in the dipole's cell, with a search for lower electronic states, in our DFT code (616 atoms): 67 s on one H200.", "r²SCAN relaxation of the host alone in the perfect supercell, with a search for lower electronic states, in our DFT code (576 atoms): 321 s on 32 vCPUs (AMD EPYC).", "r²SCAN relaxation of the defect in the perfect supercell, with a search for lower electronic states, in our DFT code, 10 runs (576 atoms): 45 to 142 s each on one H100.", "HSE06 single point of the defect in the perfect supercell, with a search for lower electronic states, in our DFT code, 2 runs (576 atoms): 64 to 73 s each on one H100.", "HSE06 single point of the host alone in the perfect supercell, with a search for lower electronic states, in our DFT code (576 atoms): 47 s on one H100.", "dielectric-dependent r²SCAN hybrid single point of the defect in the perfect supercell, with a search for lower electronic states, in our DFT code (576 atoms): 166 s on one H100.", "dielectric-dependent r²SCAN hybrid single point of the host alone in the perfect supercell, with a search for lower electronic states, in our DFT code (576 atoms): 56 s on one H200."]}